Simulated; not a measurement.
{"formula": "WMo2Te2Se4", "space_group": "P3m1", "property": "effective masses", "method": {"name": "r²SCAN+rVV10 without spin–orbit coupling or phonons, as the bare bands' conductivity masses, averaged over each edge's carriers at 300 K", "program": "The DFT code and BoltzTraP2 26.3.1", "known_error": "In our tests against HSE06 with spin–orbit coupling, r²SCAN's mean masses were 8% off for the electrons of 12 semiconductors and 13% off for the holes of nine, which were mostly too light."}, "notes": ["A carrier's mass is the harmonic mean over directions.", "The distance to the next band is the least at one k-point, among the states within 0.1 eV of the edge.", "Spin–orbit coupling on its heavy atoms can change the masses markedly.", "Values are capped at 50 mₑ. A heavier mass is only rough, and the interpolation's noise can make it far too light.", "The remaining notes are on the crystal's structure and ground state.", "Without spin–orbit coupling, a narrow gap in r²SCAN+rVV10 of a compound of Sb, Te, Hg or Tl can be too wide as well as too narrow."], "caution": "Some of these results are doubtful; see the notes after them.", "values": {"electron_mass_mₑ": 0.74, "electron_masses_by_direction_mₑ": {"in the ab plane": 0.5, "along c": "over 50"}, "electron_density_of_states_mass_mₑ": 1.6, "effective_density_of_conduction_states_at_300_K_per_cm3": 4.9e+19, "conduction_bottom_at": "K", "distance_to_the_next_conduction_band_eV": 0.26, "hole_mass_mₑ": 1.1, "hole_masses_by_direction_mₑ": {"in the ab plane": 0.75, "along c": "over 50"}, "hole_density_of_states_mass_mₑ": 3.1, "effective_density_of_valence_states_at_300_K_per_cm3": 1.4e+20, "valence_top_at": "L", "distance_to_the_next_valence_band_eV": 0.52}, "structure": {"cell": {"a": 3.375, "c": 20.897}, "sites": [["W", "1a", 0, 0, 0], ["Mo", "1b", "1/3", "2/3", 0.3109], ["Mo", "1b", "1/3", "2/3", 0.6703], ["Te", "1a", 0, 0, 0.5813], ["Te", "1a", 0, 0, 0.7593], ["Se", "1a", 0, 0, 0.2327], ["Se", "1a", 0, 0, 0.3891], ["Se", "1b", "1/3", "2/3", 0.0784], ["Se", "1b", "1/3", "2/3", 0.9215]], "relaxed_in": "r²SCAN+rVV10", "starting_structure": "a calculated one from the Alexandria database"}, "ground_state": {"method": "r²SCAN+rVV10", "program": "dft", "energy_above_hull_meV_per_atom": 39, "magnetic_order": "none"}, "notes_on_the_results": {"notes": ["Electrons, whose edge lies at K: 0.50 mₑ in the ab plane and over 11000 along c, with a harmonic mean of 0.74. Their density-of-states mass, with all bands and valleys, is 1.56 mₑ. At the edge's own wavevector, the next band lies 0.26 eV higher. Among the states within 0.1 eV of the edge, that vertical distance is no smaller.", "Holes, whose edge lies at L: 0.75 mₑ in the ab plane and 16000 along c, with a harmonic mean of 1.13. Their density-of-states mass, with all bands and valleys, is 3.11 mₑ. At the edge's own wavevector, the next band lies 0.98 eV lower. Among the states within 0.1 eV of the edge, that vertical distance falls to about 0.52 eV.", "With spin–orbit coupling the conduction bottom is at H, so the electrons' masses may differ from these.", "With spin–orbit coupling the valence top is at H, so the holes' masses may differ from these."]}, "run_times": {"this_property": ["r²SCAN+rVV10 single point with band energies, 2 runs (9 atoms, 144 k-points): 15 s (bands at 2 k-points) and 19 s (bands at 38 k-points) on 4 vCPUs (AMD EPYC).", "r²SCAN+rVV10 single point with band energies, 4 runs (9 atoms, 144 k-points): from 14 s (bands at 145 k-points) to 32 s (bands at 320 k-points) on 16 vCPUs (AMD EPYC), summing to 92 s.", "BoltzTraP2, band interpolation and Boltzmann transport (9 atoms, 4 bands, 291 irreducible k-points): 5 s on 4 vCPUs (AMD EPYC).", "Together these used 27 vCPU-minutes."]}}